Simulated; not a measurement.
{"formula": "RbSn2(AsO4)3", "space_group": "R-3c", "property": "phonon spectrum", "method": {"name": "harmonic phonons by finite displacements in r²SCAN", "program": "Our DFT code for the forces and phonopy 4.13 for the interpolation, with our own scripts for the force constants and sums", "known_error": "In our tests of r²SCAN, 11 of 136 crystals with a measured structure had an imaginary mode, and in 7 crystals whose lowest mode was at 20i to 73i cm⁻¹, VASP's lay within 9 cm⁻¹ of it."}, "notes": ["The force constants are from frozen waves at 4 distinct wavevectors, on a superlattice that is at least 17 Å across.", "The LO–TO splitting is from Born charges and ε∞ found by perturbation theory in our DFT code with r²SCAN.", "The zone's boundary is listed only where a wave doubles the cell.", "The dispersion's lines are in the reciprocal axes of the conventional cell, and run from Γ up to the wave that doubles the primitive cell. A point with * is interpolated, which is least sure for the lowest branches, and can make a real mode imaginary. At ζ = 0 the longitudinal modes have their shift for that direction. Only the lowest and the highest modes are listed, and … stands for the rest.", "A negative frequency is an imaginary one.", "Wavevectors q are in the reciprocal axes of the conventional cell.", "The values leave out spin–orbit coupling.", "The remaining notes are on the crystal's structure and ground state.", "The gap in r²SCAN is typically 20 to 30% too narrow, by our tests."], "caution": "Some of these results are doubtful; see the notes after them.", "values": {"has_imaginary_modes": true, "most_imaginary_frequency_cm-1": -83, "most_imaginary_at": "Γ", "highest_frequency_cm-1": 1009, "optical_frequencies_at_gamma_cm-1": [-83, 46, 46, 46, 53, 53, 58, 58, 98, 98, 98, 98, 108, 111, 111, 113, 121, 140, 142, 142, 142, 142, 144, 146, 146, 151, 158, 166, 170, 170, 184, 184, 198, 199, 201, 201, 209, 213, 213, 225, 227, 227, 228, 259, 259, 297, 297, 298, 298, 303, 303, 311, 311, 319, 330, 331, 331, 339, 344, 354, 354, 355, 359, 359, 363, 365, 380, 380, 393, 399, 399, 406, 406, 411, 416, 461, 484, 484, 499, 499, 512, 812, 812, 816, 816, 857, 857, 859, 860, 860, 868, 887, 887, 893, 893, 906, 932, 944, 944, 945, 945, 974, 1000, 1003, 1008], "frequencies_at_zone_boundary_cm-1": {"q = (0, 0, 3/2)": [-64, -64, 34, 34, 34, 34, 77, 77, 77, 77, 93, 93, 93, 93, 110, 110, 110, 110, 113, 113, 117, 117, 132, 132, 150, 150, 150, 150, 156, 156, 168, 168, 180, 180, 180, 180, 196, 196, 196, 196, 215, 215, 228, 228, 247, 247, 247, 247, 298, 298, 298, 298, 319, 319, 319, 319, 328, 328, 342, 342, 342, 342, 355, 355, 362, 362, 362, 362, 368, 368, 380, 380, 403, 403, 403, 403, 416, 416, 492, 492, 492, 492, 495, 495, 831, 831, 831, 831, 837, 837, 837, 837, 878, 878, 896, 896, 896, 896, 944, 944, 944, 944, 951, 951, 985, 985, 1009, 1009], "q = (1/2, 0, 1/2)": [-48, -48, 40, 40, 46, 46, 68, 68, 75, 75, 85, 85, 86, 86, 100, 100, 114, 114, 119, 119, 124, 124, 136, 136, 142, 142, 143, 143, 158, 158, 164, 164, 175, 175, 181, 181, 193, 193, 206, 206, 209, 209, 226, 226, 250, 250, 264, 264, 289, 289, 309, 309, 322, 322, 324, 324, 328, 328, 330, 330, 334, 334, 352, 352, 355, 355, 358, 358, 370, 370, 378, 378, 405, 405, 411, 411, 412, 412, 478, 478, 490, 490, 511, 511, 826, 826, 833, 833, 836, 836, 846, 846, 883, 883, 886, 886, 898, 898, 936, 936, 944, 944, 954, 954, 998, 998, 1003, 1003], "q = (0, 1/2, 1)": [-34, -31, 36, 42, 46, 47, 52, 59, 63, 69, 71, 85, 89, 92, 94, 94, 97, 102, 113, 115, 118, 128, 129, 131, 137, 140, 142, 149, 153, 164, 176, 181, 182, 184, 189, 191, 198, 201, 207, 211, 213, 226, 228, 230, 239, 241, 258, 268, 287, 291, 293, 299, 307, 309, 313, 319, 320, 329, 333, 335, 336, 339, 347, 351, 355, 365, 370, 372, 372, 374, 382, 385, 404, 405, 407, 409, 411, 413, 473, 482, 488, 497, 506, 508, 813, 817, 835, 851, 851, 857, 858, 859, 865, 866, 868, 874, 899, 906, 934, 936, 945, 946, 952, 955, 994, 997, 1003, 1006]}, "dispersion_cm-1": {"(ζ, 0, 0)": {"ζ = 0": [-83, 0, 0, 0, 46, 47, 47, 53, 53, 58, 60, 98, 98, 98, 99, 108, 111, 111, 113, 121, 140, 142, "…", 974, 980, 1000, 1003, 1008], "ζ = 3/4*": [-61, -43, 31, 38, 39, 44, 54, 69, 77, 79, 84, 88, 93, 95, 96, "…", 957, 987, 994, 1006, 1007], "ζ = 3/2": [-34, -31, 36, 42, 46, 47, 52, 59, 63, 69, 71, 85, 89, 92, 94, "…", 955, 994, 997, 1003, 1006]}, "(ζ, ζ, 0)": {"ζ = 0": [-83, 0, 0, 0, 46, 47, 47, 53, 53, 58, 60, 98, 98, 98, 99, 108, 111, 111, 113, 121, 140, 142, "…", 974, 980, 1000, 1003, 1008], "ζ = 1/3*": [-45, -35, 25, 38, 38, 52, 56, 62, 66, 78, 79, 85, 88, 91, 93, 96, "…", 953, 998, 999, 1002, 1002], "ζ = 1/2": [-34, -31, 36, 42, 46, 47, 52, 59, 63, 69, 71, 85, 89, 92, 94, "…", 955, 994, 997, 1003, 1006]}, "(0, 0, ζ)": {"ζ = 0": [-83, 0, 0, 0, 46, 47, 47, 53, 53, 58, 58, 98, 98, 98, 98, 108, 111, 111, 113, 121, 140, 142, 142, 142, 142, 144, "…", 962, 974, 1000, 1003, 1008], "ζ = 3/4*": [-79, -22, 28, 28, 42, 42, 51, 51, 61, 73, 73, 92, 92, 99, 99, 110, 114, 118, 118, 122, 122, 125, 138, "…", 959, 978, 993, 1008, 1008], "ζ = 3/2": [-64, -64, 34, 34, 34, 34, 77, 77, 77, 77, 93, 93, 93, 93, 110, 110, 110, 110, 113, 113, 117, 117, 132, 132, 150, 150, 150, 150, 156, 156, 168, 168, 180, 180, 180, 180, 196, 196, 196, 196, 215, 215, 228, 228, "…", 896, 896, 896, 896, 944, 944, 944, 944, 951, 951, 985, 985, 1009, 1009]}}, "density_of_states": {"bin_width_cm-1": 100, "percent_of_modes": [12, 21, 12, 20, 9, 2, 0, 0, 12, 8, 2], "percent_imaginary": 1.8}, "mean_frequency_cm-1": null, "zero_point_energy_meV_per_atom": null, "vibrational_entropy_J_per_K_mol_atoms": null, "isochoric_heat_capacity_J_per_K_mol_atoms": null}, "structure": {"cell": {"a": 8.787, "c": 24.876}, "sites": [["Rb", "6b", 0, 0, 0], ["Sn", "12c", 0, 0, 0.1512], ["As", "18e", 0.2797, 0, 0.25], ["O", "36f", 0.0344, 0.1929, 0.9012], ["O", "36f", 0.0754, 0.2183, 0.1968]], "relaxed_in": "r²SCAN", "starting_structure": "a calculated one from the Materials Cloud three-dimensional crystals database, as copied in the data set Massive Atomic Diversity"}, "ground_state": {"method": "r²SCAN", "program": "our DFT code", "energy_above_hull_meV_per_atom": 11, "magnetic_order": "none"}, "notes_on_the_results": {"notes": ["There are imaginary modes at 4 of the 4 wavevectors that were calculated. The lowest calculated mode is 83i cm⁻¹ at Γ. It has 96% of its kinetic energy on O, and moves the atoms mostly perpendicular to c. O moves furthest. So the crystal would distort at 0 K, unless zero-point motion prevents it. Heat can make such a structure stable, which harmonic phonons can't show.", "The optical frequencies at Γ are without the shift of the longitudinal modes, which takes none above the highest.", "The sums over the modes don't count as values, since they need every mode to be real. With every imaginary mode, which is 1.8% of all, taken as a real one of the same size, the sums over the zone give a mean frequency of 388 cm⁻¹, a zero-point energy of 72.1 meV per atom, and at 298 K an entropy of 22.3 and a heat capacity of 18.4 J/(K·mol of atoms). The lowest gap in the spectrum runs from 269 to 287 cm⁻¹.", "The remaining notes are on the crystal's structure and ground state.", "The crystal lies 11 meV per atom above another structure of this formula, one built by analogy with a form of RbSn₂P₃O₁₂, in space group R-3."]}, "run_times": {"this_property": ["Our DFT code, r²SCAN single point (36 atoms, 32 k-points): 20 s on 4 vCPUs (AMD EPYC).", "Our DFT code, r²SCAN single point, 85 runs: from 16 s (36 atoms, 32 k-points) to 69 s (72 atoms, 16 k-points) on 16 vCPUs, summing to 41 min.", "Our DFT code, r²SCAN DFPT permittivity and Born charges with their ground state (36 atoms, 25 k-points, further k-points of its own for the field's response): 34 s on 16 vCPUs (AMD EPYC).", "phonopy, phonon spectrum and thermal properties from given force constants (36 atoms): 30 s on 4 vCPUs (Intel Xeon).", "phonopy, phonon density of states from given force constants (36 atoms): 9 s on 4 vCPUs (Intel Xeon).", "phonopy, phonon dispersion from given force constants (36 atoms): 4 s on 4 vCPUs (Intel Xeon).", "Together these used 11 vCPU-hours."]}}